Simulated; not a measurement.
{"material": "amorphous Pd₈₀Si₂₀", "nominal_atomic_percent": {"Pd": 80.0, "Si": 20.0}, "how_its_cells_were_made": "The learned potential PET-MAD-S 1.6 cooled 6 melts of about 100 atoms (starting temperature 1700 to 2000 K) at 19 to 22 K/ps, with its pressure corrected to DFT's, to 45% of their starting temperature, and then to 300 K in a few ps. VASP, in r²SCAN at one k-point, without spin, then relaxed each glass's atoms and volume at 0 K. So fast a quench leaves more disorder than a real glass has, and the composition may really crystallise or unmix.", "cell": "Number 6 of 6. One cell's values scatter about the glass's.", "atoms_in_the_cell": {"Pd": 80, "Si": 20}, "structure": {"method": "A learned potential's quench, relaxed in r²SCAN by VASP.", "cubic_cell_side_angstrom": 11.399, "positions_angstrom": {"Pd": [[8.52, 3.96, 5.4], [1.18, 7.64, 6.61], [2.7, 2.21, 0.79], [8.28, 6.77, 5.8], [11.01, 9.47, 2.72], [7.2, 8.23, 10.5], [5.68, 7.73, 6.07], [9.22, 5.17, 7.84], [8.88, 1.53, 10.37], [3.04, 6.89, 8.6], [11.1, 0.16, 4.75], [2.56, 2.96, 3.49], [4.74, 3.34, 10.8], [6.79, 1.73, 5.84], [7.36, 10.88, 11.34], [6.0, 10.45, 6.52], [9.66, 7.49, 9.33], [5.31, 8.5, 8.59], [2.34, 4.03, 7.73], [9.66, 4.63, 2.92], [6.17, 2.97, 3.57], [1.78, 5.86, 3.56], [7.56, 9.22, 4.66], [9.3, 7.29, 3.37], [8.81, 1.78, 3.53], [0.91, 0.81, 2.37], [5.21, 6.12, 10.42], [3.89, 0.68, 6.68], [7.0, 6.43, 8.36], [4.82, 4.85, 8.05], [5.55, 2.24, 8.21], [3.81, 7.56, 2.29], [1.0, 8.56, 9.81], [6.02, 5.17, 5.46], [8.04, 8.89, 7.55], [2.7, 10.1, 1.86], [11.29, 2.94, 4.19], [7.43, 11.37, 8.59], [4.36, 5.07, 3.38], [10.13, 8.81, 0.21], [0.23, 1.85, 11.27], [10.96, 5.92, 11.38], [8.36, 6.58, 0.95], [3.25, 5.37, 0.85], [10.88, 11.0, 10.12], [1.59, 1.83, 6.13], [1.3, 7.78, 1.19], [3.3, 5.88, 5.98], [6.82, 0.03, 2.97], [8.11, 9.2, 1.94], [1.8, 8.58, 4.09], [2.48, 11.21, 4.46], [10.94, 5.78, 5.18], [8.49, 2.42, 7.84], [7.13, 3.99, 9.79], [3.02, 1.81, 9.36], [6.42, 7.17, 3.25], [6.28, 4.86, 1.36], [4.75, 0.54, 0.13], [4.72, 11.07, 9.03], [8.96, 3.76, 0.53], [1.67, 4.07, 10.41], [10.44, 3.61, 9.62], [5.45, 9.56, 1.29], [4.15, 3.18, 5.74], [4.21, 0.93, 2.71], [4.84, 9.66, 3.94], [0.74, 4.12, 1.66], [3.41, 9.29, 6.5], [9.7, 0.21, 1.35], [6.9, 2.08, 1.08], [0.45, 5.91, 8.61], [2.34, 10.95, 10.7], [8.71, 11.24, 6.08], [1.72, 11.04, 8.0], [10.7, 9.58, 7.82], [10.34, 8.88, 5.27], [11.12, 3.62, 6.89], [10.75, 0.94, 7.73], [3.62, 8.3, 11.0]], "Si": [[1.04, 9.98, 5.97], [10.27, 7.21, 7.04], [5.86, 7.31, 0.9], [1.68, 4.2, 5.38], [8.78, 5.56, 10.26], [6.48, 1.5, 10.23], [11.2, 6.41, 2.4], [7.43, 5.08, 3.5], [3.9, 7.58, 4.59], [4.55, 3.18, 1.8], [3.1, 9.33, 8.92], [0.58, 10.36, 0.77], [9.08, 10.67, 3.62], [9.74, 1.96, 5.78], [10.48, 2.43, 1.9], [6.95, 4.14, 7.32], [5.16, 0.49, 4.77], [8.86, 9.84, 9.73], [0.89, 2.36, 8.72], [1.87, 6.44, 10.6]]}}, "density": {"method": "The volume that VASP's r²SCAN gave after the learned potential's quench.", "known_error": "Against 31 measured amorphous metals it was 3% high on average, and its root-mean-square error in a change was 9%.", "g_per_cm3": 10.2}, "resistivity": {"method": "Calculated by the Kubo–Greenwood formula, in r²SCAN without spin, by our plane-wave PAW DFT code, at 500 eV on a shifted 3×3×3 mesh. The formula's delta function is broadened to a half-width of 0.1 eV at 1/e of its height. The conductivity is averaged over the axes. The structure is VASP's relaxed one, with no thermal motion, so the temperature enters only by the Fermi function. Spin–orbit coupling, localisation beyond the cell, and a real sample's impurities, voids and surfaces are left out.", "known_error": "It narrowly missed our bar on 93 measured amorphous metals with under 40% of Mn, Fe and Co. It was about 10% low on average, and the root-mean-square error of the logarithm was 26% (32% among films), against 53% for one constant. By a split made afterwards, the 71 that are based on transition metals give 21% against 28%, with 83% of clearly different pairs in the right order, where our bar is 85%. All ten that measure over 300 µΩ cm came out at 0.4 to 0.7 of that. Only one of the 93 held nitrogen, and none was a boride or phosphide of an early transition metal.", "cautions": ["Some of these results are doubtful; see the notes after them."], "at_300_k_microohm_cm": 89.9, "at_other_broadenings_microohm_cm": {"0.05 eV": 104.0, "0.2 eV": 96.3, "0.4 eV": 125.0}, "notes_on_the_results": {"cautions": ["In this cell, the program found no broadening at which the conductivity is level at 300 K.", "Among the 16 checked alloys that were calculated at under 100 µΩ cm, one constant did nearly as well as this method (27% against 24%), and so good a conductor can need a larger cell."]}}, "density_of_states": {"method": "Our sums over the same levels, in r²SCAN without spin, by our plane-wave PAW DFT code, each broadened by exp(−x²/s²) with s = 0.15 eV, and counting both spins.", "known_error": "It wasn't checked against measurements. A measured Sommerfeld coefficient is larger than the bare one, by the electrons' coupling to vibrations and spins.", "at_the_fermi_level_per_ev_and_atom": 0.4}, "run_times": ["r²SCAN ground state and Kubo–Greenwood sums in our DFT code (100 atoms): 228 s on 16 vCPUs (AMD EPYC)."]}